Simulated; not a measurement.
{"formula": "Zn3Al4", "space_group": "P6/mmm", "property": "relaxed structure and formation energy", "method": {"name": "r²SCAN", "program": "dft", "known_error": "On alloys and other crystals with few anions or none in our tests, it missed measured formation enthalpies by 0.05 eV per atom and volumes by 1.5% on average. Its competing phases and elements may have used any of our builds. Put on one zero, their energies agreed within 0.13 meV per atom in nine of ten, but about one magnetic run in fifty ended in another state."}, "notes": ["A learned potential took the relaxation's first steps, and DFT finished it. No distortion of lower symmetry was looked for, except any that an order of spins or orbitals brings, so the crystal may be unstable against one.", "The hull is built from a list of measured and predicted phases of these elements, in the same method. Most of those were relaxed by a learned potential and then loosely by DFT, which in a few left the potential's cell as it was.", "The states at the Fermi level are averaged over about 0.1 eV.", "A label such as Al1 counts that element's sites, in the structure's order.", "The formation energy is relative to hcp Zn and fcc Al.", "Our list of phases has no other structure of this formula, so none was compared."], "values": {"formation_energy_eV_per_atom": 0.104, "energy_above_hull_meV_per_atom": 104, "cohesive_energy_eV_per_atom": 2.58, "band_gap_eV": 0.0, "states_at_fermi_level_per_eV_per_atom": 0.34, "unenhanced_sommerfeld_coefficient_mJ_per_K2_per_mol_of_atoms": 0.8, "density_g_per_cm3": 4.61, "volume_Å3_per_atom": 15.65, "magnetic_order": "none", "dimensions_of_bonding": 3, "is_polar": false, "nearest_neighbours_Å": {"Zn–Zn": 2.47, "Al–Al": 2.52}, "neighbours": {"Zn": "4 Zn at 2.47 Å and 8 Al (4 at 2.81 and 4 at 2.96 Å) [icosahedron]", "Al1": "9 Al (3 at 2.85 and 6 at 3.11 Å) and 6 Zn at 2.96 Å", "Al2": "8 Al (1 at 2.52, 1 at 2.68 and 6 at 3.11 Å) and 6 Zn at 2.81 Å"}, "lowest_mixture_of_other_formulas": [{"formula": "Al", "share_of_atoms": 0.571}, {"formula": "Zn", "share_of_atoms": 0.429}], "energy_above_that_mixture_meV_per_atom": 104}, "structure": {"cell": {"a": 4.933, "c": 5.198}, "sites": [["Zn", "3f", 0.5, 0, 0], ["Al", "2d", "1/3", "2/3", 0.5], ["Al", "2e", 0, 0, 0.258]], "relaxed_in": "r²SCAN", "before_relaxation": {"source": "a calculated one from the Alexandria database", "space_group": "P6/mmm", "cell": {"a": 4.972, "c": 5.412}, "sites": [["Zn", "3f", 0.5, 0, 0], ["Al", "2d", "1/3", "2/3", 0.5], ["Al", "2e", 0, 0, 0.2619]]}}, "notes_on_the_results": {"notes": ["No lower state came from starting with parallel spins."]}, "run_times": {"relaxation_and_ground_state": ["The learned potential PET-MAD, first guess at the structure, which DFT may not use (7 atoms): 15 s on 4 vCPUs (Intel Xeon).", "r²SCAN single point, 4 runs (7 atoms): from 8 s to 12 s (both of those: 7×7×7 k-mesh, spin-polarised, light settings) on 4 vCPUs (Intel Xeon), summing to 41 s.", "r²SCAN relaxation (7 atoms, 448 k-points, 7 steps): 8 s on 4 vCPUs (AMD EPYC).", "r²SCAN relaxation (7 atoms, 10×10×10 k-mesh, 6 steps): 9 s on 16 vCPUs (Intel Xeon).", "r²SCAN single point with band energies (7 atoms, 8×8×8 k-mesh, bands at 171 k-points): 17 s on 4 vCPUs (Intel Xeon).", "Together these used 7.8 vCPU-minutes."]}}